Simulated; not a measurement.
{"formula": "Nb2FeB2", "space_group": "P4/mbm", "property": "altermagnetism and spin splitting", "method": {"name": "r²SCAN", "program": "dft", "known_error": "Its classing of a given order agreed with a second analysis for all 137 antiferromagnets in our tests, and r²SCAN overstated the largest splitting by 40% in the one metal that we set against photoemission (Yang et al., arXiv:2405.12575)."}, "notes": ["A mean splitting is over a k-mesh with points where symmetry allows no splitting, which in our tests made it typically 5% too low, and can hide most of a small one.", "The search can miss an order that alternates from cell to cell, which would be no altermagnet. In our tests on 166 altermagnets that such a search had put below all other sorts of order, a missed one cut that lead by over 25% in a quarter of them, and lay below the altermagnet in two.", "The remaining notes are on the crystal's structure and ground state.", "r²SCAN puts the magnetic metals Cr, Fe and Co too low in energy beside many of their compounds, so one that has been made can seem unstable, most of all where that element is among its competing phases.", "r²SCAN can give a metal moments that are too large, or that the real one lacks, and can choose the wrong order."], "values": {"is_altermagnet": true, "largest_spin_moment_within_a_sphere_μB": 2.34, "wave_type": "g", "mean_splitting_in_the_top_1_eV_of_filled_states_eV": 0.037, "mean_splitting_in_the_bottom_1_eV_of_empty_states_eV": 0.06, "largest_splitting_in_those_filled_states_eV": 0.334, "largest_spin_polarisation_of_a_current_percent": 0, "is_clearly_below_other_sorts_of_order": true, "best_other_order_less_best_altermagnet_meV_per_magnetic_atom": 19}, "structure": {"cell": {"a": 5.914, "c": 3.268}, "sites": [["Nb", "4g", 0.1812, 0.6812, 0], ["Fe", "2b", 0, 0, 0.5], ["B", "4h", 0.3925, 0.8925, 0.5]], "relaxed_in": "r²SCAN", "starting_structure": "a calculated one from the Materials Project"}, "ground_state": {"method": "r²SCAN", "program": "dft", "energy_above_hull_meV_per_atom": 19, "magnetic_order": "antiferromagnetic"}, "notes_on_the_results": {"notes": ["In the calculated order, spins are parallel out to 3.27 Å, and opposed in all of the Fe–Fe pairs at 4.18 Å and in all at 5.31 Å. The real crystal's pattern can be another.", "It is an altermagnet, of g-wave type. No translation or inversion takes one spin's atoms to the other's, but a twofold rotation does. So the two spins' bands are split, with a sign that changes across four surfaces through Γ. Of the orders that were searched, the best that isn't an altermagnet lies 19 meV per Fe higher. That compares the best order of each sort on the structure and k-points of the search's rougher runs, and so leaves out what each gains by relaxing. Some planes of its magnetic atoms lie 4.2 Å apart, and with the spins reversed in every other period across those it would be no altermagnet. With no atom moved, that order lies 21 meV per Fe higher. The energy that is given for the best other order counts that one too.", "The splittings leave out spin–orbit coupling, and are between each band and the same band of the other spin at its k-point. The largest splitting found in the top 1 eV of the filled states is 0.33 eV, between −0.13 and +0.20 eV from the Fermi level, at a point near k = (0.33, 0.22, 0.18). Bands are paired in order of energy, which understates a splitting where they cross. By its symmetry, a current is unpolarised in every direction. Here k is in the reciprocal axes of the conventional cell."]}, "run_times": {"this_property": ["r²SCAN single point (10 atoms, 384 k-points, spin-polarised): 47 s on 4 vCPUs (AMD EPYC).", "r²SCAN single point (20 atoms, 192 k-points, spin-polarised): 17 s on 16 vCPUs (AMD EPYC).", "Together these used 7.7 vCPU-minutes."]}}